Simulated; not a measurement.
{"material": "amorphous SiO₂/largely crystalline HfO₂ with an oxide layer of 75% Mo and 25% Ba", "family": "dipole layers between amorphous silica and largely crystalline hafnia", "design": {"dopant": "Mo", "codopant": "Ba", "share": 25}, "added_cations_1e14_per_cm2": {"Ba": 1.81, "Mo": 5.44}, "method": "Learned potentials made this structure. NEP89 quenched the two films, and PET-MAD relaxed them, and then, with every mass set to 25 u, melted the middle of the stack at 5000 K, held it at 3200 K for 4.5 ps, cooled it to 1400 K in 9 ps and then to 100 K, and relaxed it. r²SCAN at 500 eV (PAW, Γ point, dipole correction) then relaxed it for up to 12 steps, towards 0.12 eV/Å. Atoms tagged 0 stayed where the potentials put them, and those tagged 2 moved as one body. The undoped stacks' and crystalline oxides' values were calculated beforehand in the DFT code, with the same PAW files. A threshold shift is the vacuum step of a blank, which is the same stack with a layer of HfO₂, less this stack's.", "check_against_measurements": "This method missed its check: for six elements, differences between mean shifts were 0.32 V off, where 0.25 was allowed and predicting no change gives 0.44. That supports a large change's direction, and not its size. The other quantities are unchecked. No measured shift was compared for Ba. No measured shift was compared for Mo.", "limits": "There is no silicon channel, gate metal or fixed charge, and the layer was put at the interface by hand. The potentials have no explicit long-range electrostatics. PET-MAD's energies favour large dipoles more than r²SCAN's do, so it probably exaggerates differences between layers. The slab's free faces can set its gap. The melt's height is fixed by an assumed volume for each oxide, which the added thickness mostly repeats.", "note": "This is one small glass. Its step scatters from glass to glass by 0.6 to 1.2 V, depending on the layer, so only the mean of many is a prediction. A state's shares are as the DFT code divides it among the atoms, and another division would give other shares.", "zero_of_the_shifts": "The blank only adds HfO₂ to HfO₂, which should shift nothing, yet its vacuum step lies 0.26 ± 0.05 V from that of the stack with no layer, for an unknown cause. So the zero of these shifts is unsure by about that much, and those from the blank were mostly more negative than the measured ones.", "threshold_shift_of_all_cells_V": {"mean": -0.727, "standard_error": 0.089, "cells": 125, "mean_from_the_stack_with_no_layer": -0.458}, "r2SCAN": {"vacuum_step_hafnia_less_silica_eV": -0.778, "slab_gap_eV": 1.998, "highest_filled_state_shares": {"O": 0.95, "Si": 0.0, "Hf": 0.04, "Ba": 0.0, "Mo": 0.0}, "lowest_empty_state_shares": {"O": 0.37, "Si": 0.02, "Hf": 0.01, "Ba": 0.0, "Mo": 0.59}, "threshold_shift_V": -0.902, "largest_force_left_eV_per_angstrom": 0.075, "dopants": {"Ba": {"effective_coordination_number": 5.35, "oxygen_bond_angstrom": 2.665, "share_of_its_oxygens_on_Si": 0.27, "share_of_its_oxygens_on_Hf": 0.27}, "Mo": {"effective_coordination_number": 4.19, "oxygen_bond_angstrom": 1.804, "share_of_its_oxygens_on_Si": 0.15, "share_of_its_oxygens_on_Hf": 0.58}}, "Si_O_Si_bridges": 45, "oxygens_on_one_Si": 6, "O_O_bonds": 0}, "structure_from_the_learned_potentials": {"cell_angstrom": [10.5, 10.5, 31.0], "elements": "O O Si O O Si O Si Si O O O Si O O O O O O O O O O Si O O O O O Si Si O Si Si O O O O Si O O O O Si Si O Si Si Si O O Si Si O Si O O O Si O O O Si O Si O O Si O O O Si O O Hf O O O Hf O Hf O O O O O O Hf O O Hf O O O O O Hf O Hf O Hf O Hf O Hf Hf O Hf Hf Hf O Hf O O Hf O O Hf O Hf O Hf O O O O O O O O Hf Hf O Hf O O O O Hf O Hf O O O O O O Ba O Mo Mo O O Mo O Ba O O O O Mo O Mo O O O O O Mo O O O", "tags": "1011100100000111101111000110011001011110001000101000001011010010000110101212212112111221121111211222112222122221212121221122122111121112222112121111111111111111111111111111", "positions_angstrom": [[6.723, 7.356, 11.601], [4.267, 9.809, 9.008], [2.252, 1.258, 12.028], [10.335, 5.543, 14.74], [0.703, 1.786, 11.771], [1.011, 0.326, 6.961], [6.202, 9.382, 7.088], [7.494, 0.329, 12.395], [4.406, 6.244, 7.429], [1.91, 1.123, 5.859], [3.037, 5.492, 7.82], [6.726, 3.792, 5.4], [10.164, 8.204, 6.848], [1.104, 6.412, 10.184], [8.685, 0.833, 13.363], [2.259, 10.237, 12.724], [8.887, 3.338, 11.565], [7.624, 4.59, 7.818], [2.386, 8.91, 10.517], [6.249, 0.074, 13.44], [3.101, 2.216, 12.95], [2.8, 0.979, 10.486], [8.337, 10.475, 8.078], [10.288, 6.881, 9.389], [7.386, 8.302, 9.127], [1.873, 3.957, 9.562], [7.973, 9.567, 11.486], [5.408, 3.419, 7.682], [9.9, 5.67, 8.384], [2.857, 8.89, 12.075], [5.606, 7.674, 12.728], [10.489, 1.35, 7.666], [3.357, 1.663, 6.386], [1.65, 5.008, 10.757], [8.288, 2.269, 6.746], [0.674, 4.432, 11.898], [3.039, 5.314, 11.541], [4.791, 6.295, 13.089], [7.83, 8.14, 10.685], [9.252, 4.658, 5.896], [2.946, 2.609, 7.667], [0.332, 9.541, 6.235], [4.5, 8.73, 12.155], [2.288, 4.052, 7.995], [7.985, 3.82, 6.428], [8.599, 2.178, 9.382], [7.754, 2.715, 10.624], [4.647, 9.438, 7.467], [2.783, 10.166, 9.546], [0.233, 6.815, 6.213], [1.908, 10.267, 8.185], [6.268, 4.406, 8.671], [8.918, 1.454, 7.984], [4.84, 5.424, 6.064], [10.352, 3.082, 12.23], [10.433, 8.205, 8.462], [2.357, 7.541, 12.853], [6.609, 3.785, 10.129], [7.622, 9.087, 7.741], [9.186, 7.25, 10.556], [4.16, 0.255, 6.614], [5.475, 5.844, 8.638], [8.703, 2.202, 14.313], [4.175, 7.852, 7.22], [10.364, 5.351, 6.851], [8.543, 8.26, 6.688], [1.026, 4.237, 6.994], [3.179, 6.152, 12.906], [1.22, 3.373, 15.83], [4.233, 2.712, 5.47], [6.983, 1.518, 11.401], [5.255, 3.833, 6.085], [5.752, 4.259, 21.978], [6.622, 0.728, 25.54], [6.546, 2.391, 21.546], [6.626, 4.228, 25.55], [1.371, 0.726, 25.54], [5.298, 0.68, 21.923], [2.667, 9.468, 25.171], [1.078, 4.56, 19.577], [7.512, 5.636, 21.502], [9.392, 2.476, 23.781], [2.894, 9.589, 19.605], [0.963, 7.001, 19.649], [0.081, 0.321, 17.913], [9.064, 7.728, 25.592], [6.67, 5.974, 23.588], [1.178, 2.504, 21.176], [4.053, 7.328, 18.988], [6.667, 9.478, 23.583], [1.3, 5.882, 21.417], [0.025, 0.971, 21.885], [2.783, 7.559, 21.454], [5.367, 7.806, 21.968], [6.672, 2.484, 23.586], [7.903, 3.609, 20.661], [8.278, 3.233, 18.757], [1.419, 5.972, 23.588], [2.669, 2.472, 25.174], [6.623, 7.729, 25.541], [6.746, 9.286, 21.448], [8.034, 1.246, 18.535], [7.919, 9.474, 25.166], [4.139, 9.47, 23.781], [0.005, 0.726, 24.066], [7.92, 2.474, 25.17], [5.591, 9.61, 19.78], [7.92, 5.975, 25.173], [2.668, 5.97, 25.176], [0.004, 7.725, 24.067], [3.812, 7.722, 25.598], [4.077, 0.716, 20.183], [3.817, 4.22, 25.6], [2.728, 5.312, 14.237], [5.253, 7.722, 24.07], [6.326, 6.114, 20.137], [4.142, 5.972, 23.787], [6.699, 10.202, 18.129], [1.371, 7.722, 25.543], [0.008, 4.225, 24.071], [2.498, 0.78, 21.44], [1.737, 9.257, 21.449], [9.064, 0.722, 25.592], [9.391, 9.476, 23.775], [5.581, 2.128, 19.782], [3.812, 0.717, 25.594], [1.422, 2.482, 23.587], [2.686, 8.748, 16.966], [0.354, 4.13, 22.02], [5.528, 8.801, 16.94], [4.395, 6.337, 20.813], [5.258, 4.224, 24.074], [6.362, 0.573, 16.108], [9.4, 0.55, 20.162], [1.424, 5.91, 17.035], [4.144, 2.475, 23.787], [1.418, 9.473, 23.584], [9.067, 4.223, 25.594], [5.253, 0.722, 24.068], [0.244, 7.735, 21.976], [9.474, 7.825, 20.182], [1.375, 4.225, 25.549], [8.022, 7.725, 21.646], [9.392, 5.975, 23.784], [7.816, 0.703, 21.414], [10.211, 2.334, 19.743], [7.363, 2.998, 14.304], [5.019, 3.354, 14.039], [10.051, 2.967, 13.81], [9.596, 0.018, 16.503], [1.278, 5.032, 15.41], [4.204, 4.88, 18.988], [3.037, 4.973, 21.345], [3.903, 8.868, 18.146], [4.481, 0.312, 18.035], [2.356, 1.044, 16.4], [8.213, 9.424, 16.842], [0.192, 9.889, 15.363], [9.541, 4.433, 17.814], [9.49, 7.057, 18.226], [0.212, 5.712, 18.476], [3.139, 2.378, 19.366], [4.63, 3.328, 18.439], [9.33, 5.807, 20.493], [9.087, 1.667, 15.846], [6.196, 8.139, 14.188], [0.178, 9.506, 20.185], [4.049, 10.048, 14.939], [5.713, 9.777, 15.081], [8.091, 9.341, 19.601], [6.458, 3.619, 18.015], [4.048, 3.122, 16.786]]}, "structure_after_r2SCAN": {"cell_angstrom": [10.5, 10.5, 31.0], "elements": "O O Si O O Si O Si Si O O O Si O O O O O O O O O O Si O O O O O Si Si O Si Si O O O O Si O O O O Si Si O Si Si Si O O Si Si O Si O O O Si O O O Si O Si O O Si O O O Si O O Hf O O O Hf O Hf O O O O O O Hf O O Hf O O O O O Hf O Hf O Hf O Hf O Hf Hf O Hf Hf Hf O Hf O O Hf O O Hf O Hf O Hf O O O O O O O O Hf Hf O Hf O O O O Hf O Hf O O O O O O Ba O Mo Mo O O Mo O Ba O O O O Mo O Mo O O O O O Mo O O O", "tags": "1011100100000111101111000110011001011110001000101000001011010010000110101212212112111221121111211222112222122221212121221122122111121112222112121111111111111111111111111111", "positions_angstrom": [[6.728, 7.386, 11.575], [4.267, 9.809, 9.008], [2.228, 1.251, 11.996], [10.356, 5.484, 14.657], [0.686, 1.789, 11.704], [1.011, 0.326, 6.961], [6.202, 9.382, 7.088], [7.54, 0.335, 12.355], [4.406, 6.244, 7.429], [1.91, 1.123, 5.859], [3.037, 5.492, 7.82], [6.726, 3.792, 5.4], [10.164, 8.204, 6.848], [1.113, 6.415, 10.163], [8.749, 0.803, 13.313], [2.224, 10.228, 12.682], [8.91, 3.393, 11.529], [7.624, 4.59, 7.818], [2.378, 8.895, 10.492], [6.294, 0.05, 13.367], [3.067, 2.219, 12.908], [2.8, 0.974, 10.466], [8.337, 10.475, 8.078], [10.288, 6.881, 9.389], [7.386, 8.302, 9.127], [1.86, 3.944, 9.551], [8.018, 9.589, 11.427], [5.408, 3.419, 7.682], [9.9, 5.67, 8.384], [2.845, 8.884, 12.053], [5.602, 7.684, 12.694], [10.489, 1.35, 7.666], [3.357, 1.663, 6.386], [1.663, 5.012, 10.732], [8.288, 2.269, 6.746], [0.711, 4.441, 11.893], [3.071, 5.326, 11.466], [4.814, 6.288, 13.02], [7.848, 8.149, 10.674], [9.252, 4.658, 5.896], [2.946, 2.609, 7.667], [0.332, 9.541, 6.235], [4.488, 8.741, 12.131], [2.288, 4.052, 7.995], [7.985, 3.82, 6.428], [8.599, 2.178, 9.382], [7.77, 2.743, 10.617], [4.647, 9.438, 7.467], [2.781, 10.157, 9.541], [0.233, 6.815, 6.213], [1.908, 10.267, 8.185], [6.268, 4.406, 8.671], [8.918, 1.454, 7.984], [4.84, 5.424, 6.064], [10.368, 3.097, 12.193], [10.433, 8.205, 8.462], [2.368, 7.522, 12.822], [6.616, 3.804, 10.132], [7.622, 9.087, 7.741], [9.193, 7.244, 10.555], [4.16, 0.255, 6.614], [5.475, 5.844, 8.638], [8.757, 2.154, 14.289], [4.175, 7.852, 7.22], [10.364, 5.351, 6.851], [8.543, 8.26, 6.688], [1.026, 4.237, 6.994], [3.207, 6.141, 12.844], [1.274, 3.322, 15.736], [4.233, 2.712, 5.47], [7.014, 1.548, 11.4], [5.255, 3.833, 6.085], [5.799, 4.202, 21.775], [6.673, 0.649, 25.356], [6.601, 2.307, 21.362], [6.676, 4.148, 25.366], [1.422, 0.647, 25.356], [5.329, 0.624, 21.744], [2.717, 9.389, 24.987], [1.137, 4.524, 19.403], [7.586, 5.549, 21.316], [9.443, 2.397, 23.597], [2.976, 9.476, 19.473], [1.028, 6.949, 19.5], [0.112, 0.176, 17.823], [9.114, 7.649, 25.408], [6.721, 5.895, 23.404], [1.204, 2.432, 21.051], [4.158, 7.238, 18.864], [6.718, 9.399, 23.399], [1.378, 5.783, 21.226], [0.032, 0.945, 21.721], [2.871, 7.427, 21.28], [5.439, 7.709, 21.785], [6.722, 2.405, 23.402], [7.981, 3.516, 20.505], [8.431, 3.163, 18.61], [1.47, 5.893, 23.404], [2.72, 2.393, 24.99], [6.674, 7.65, 25.357], [6.81, 9.181, 21.282], [8.084, 1.178, 18.392], [7.969, 9.395, 24.982], [4.19, 9.391, 23.597], [0.056, 0.647, 23.882], [7.97, 2.395, 24.986], [5.665, 9.541, 19.629], [7.97, 5.896, 24.989], [2.718, 5.89, 24.992], [0.055, 7.646, 23.883], [3.863, 7.643, 25.414], [4.126, 0.643, 19.997], [3.868, 4.141, 25.416], [2.774, 5.264, 14.147], [5.304, 7.643, 23.886], [6.417, 6.05, 19.954], [4.192, 5.893, 23.603], [6.79, 10.115, 17.994], [1.421, 7.642, 25.359], [0.058, 4.146, 23.887], [2.519, 0.721, 21.222], [1.822, 9.127, 21.278], [9.114, 0.643, 25.408], [9.441, 9.397, 23.591], [5.641, 2.043, 19.595], [3.862, 0.638, 25.41], [1.472, 2.403, 23.403], [2.742, 8.643, 16.852], [0.365, 4.061, 21.838], [5.594, 8.726, 16.788], [4.482, 6.18, 20.665], [5.309, 4.145, 23.89], [6.427, 0.545, 16.034], [9.456, 0.472, 19.995], [1.532, 5.881, 16.883], [4.194, 2.395, 23.603], [1.468, 9.394, 23.4], [9.118, 4.144, 25.41], [5.304, 0.643, 23.884], [0.321, 7.634, 21.802], [9.552, 7.75, 20.002], [1.425, 4.146, 25.365], [8.104, 7.635, 21.474], [9.442, 5.896, 23.6], [7.854, 0.62, 21.231], [10.27, 2.264, 19.549], [7.408, 2.931, 14.295], [5.06, 3.332, 13.928], [10.076, 2.953, 13.767], [9.664, -0.101, 16.379], [1.315, 4.976, 15.301], [4.296, 4.792, 18.819], [3.088, 4.819, 21.172], [3.984, 8.759, 18.003], [4.53, 0.196, 17.886], [2.407, 1.057, 16.461], [8.259, 9.325, 16.669], [0.267, 9.777, 15.249], [9.615, 4.396, 17.608], [9.606, 7.06, 18.029], [0.27, 5.672, 18.292], [3.247, 2.267, 19.048], [4.765, 3.262, 18.233], [9.367, 5.717, 20.229], [9.193, 1.591, 15.788], [6.194, 8.126, 14.146], [0.239, 9.442, 20.081], [4.071, 10.121, 14.869], [5.722, 9.777, 15.012], [8.166, 9.259, 19.432], [6.58, 3.567, 17.895], [4.218, 3.048, 16.562]]}, "run_times": ["melt and quench of 2 cells with the learned potential PET-MAD, 64 runs (172 atoms): 2,215 to 5,011 s each on 4 vCPUs (AMD EPYC, Intel Xeon).", "r²SCAN relaxation, 128 runs (172 atoms): 112 to 2,247 s each on 16 vCPUs (AMD EPYC, Intel Xeon).", "HSE06 single point, 4 runs (172 atoms): 556 to 752 s each on 16 vCPUs (AMD EPYC, Intel Xeon)."]}